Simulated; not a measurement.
{"formula": "Gd2NCl3", "space_group": "Pbcn", "property": "lattice thermal conductivity", "of": {"temperature_K": 600}, "method": {"name": "the phonons' Boltzmann equation with three-phonon, four-phonon and isotope scattering but none by spins, and wave-like tunnelling between branches, on forces from r²SCAN", "program": "The DFT code, phono3py 4.13 and FourPhonon 1.3, with our own scripts for the force constants", "known_error": "In our tests near 300 K, some in PBEsol, crystals that were too anharmonic for this method or had imaginary modes came out at 0.3 to 4 times the measured value."}, "notes": ["The crystal is taken as perfectly ordered, and any mixing of its elements on one kind of site, as in a solid solution, would usually lower the conductivity, and greatly if their masses differ widely.", "The forces are those of the antiferromagnetic state that was calculated, at 0 K. Heat that the spins carry is left out, and so is their scattering of phonons. That scattering would lower the lattice's part, above all where the spins are disordered. In our test at 300 K, MnF₂, MnO and MnTe, and NiO and Fe₂O₃ with a U, came out at 0.7 to 1.4 times their measured conductivities, but Cr₂O₃ at 3.4 times.", "An element's sites are numbered in the order in which the structure lists them.", "Wavevectors q are in the reciprocal axes of the conventional cell.", "The remaining notes are on the crystal's structure and ground state.", "The gap of a halide in r²SCAN is typically 25 to 35% too narrow, by our tests.", "r²SCAN can choose the wrong magnetic order, or give one to a crystal that really has none."], "caution": "Some of these results are doubtful; see the notes after them.", "values": {"conductivity_W_per_m_K": null}, "structure": {"cell": {"a": 13.065, "b": 6.738, "c": 6.144}, "sites": [["Gd", "8d", 0.0916, 0.1731, 0.0069], ["N", "4c", 0, 0.9905, 0.25], ["Cl", "4c", 0, 0.4992, 0.25], ["Cl", "8d", 0.2198, 0.1382, 0.3928]], "relaxed_in": "r²SCAN", "starting_structure": "a calculated one from the Materials Project"}, "ground_state": {"method": "r²SCAN", "program": "dft", "energy_above_hull_meV_per_atom": 0, "magnetic_order": "antiferromagnetic"}, "notes_on_the_results": {"notes": ["The conductivity isn't settled, since at 600 K the calculated widths of its phonons are on average 8.8% of their frequencies, and we trust this perturbation theory only up to 8%. The fitted force constants give no imaginary phonon.", "The solution itself came to 1.02 W/(m K), as a mean over directions. That and the figures below may be far off, and count as no values. In our tests, crystals that were too anharmonic mostly came out at 0.4 to 0.9 times their measured conductivities, but CuI at 4 times. The force constants were fitted to the forces in 58 randomly displaced supercells, with Born charges found by perturbation theory with PBEsol, on the crystal as relaxed in that.", "By direction, the solution came to 0.67 W/(m K) along a, 0.75 along b and 1.64 along c.", "The heat capacity is 1.79 MJ/(m³ K). In displacements as large as classical thermal motion's, the cubic forces are 22% of the harmonic ones. The strongest bonds set that figure, which says little of a loosely held atom. Over all the modes, most of which carry little heat, the phonons' widths are on average 8.8% of their frequencies. Four-phonon collisions make 17% of the scattering of those that carry the heat.", "Half of the heat is carried by phonons below 57 cm⁻¹, and nine tenths below 461, in a spectrum that reaches 608 and whose widest gap runs from 293 to 390. Half is carried by free paths of over 2.3 nm, in modes that hold 3.1% of the heat capacity. Half is carried by phonons that are faster than 2.3 km/s, and half by those that live longer than 1.2 ps. These medians follow whichever modes still carry the heat, so more scattering can raise them. Those figures are of the mean over directions. In the worst one, half of the heat is carried by modes that hold 0.22% of the heat capacity, and the carriers' velocities have a median component that way of 1.9 km/s, and their lifetimes a median of 4.0 ps. In the best, those are 2.6%, 2.4 km/s and 0.65 ps.", "By frequency, in steps of 50 cm⁻¹ from zero, the shares of the heat are 45, 18, 7, 7, 4, 2, 0, 0, 5 and 7%, with 5% above 500. By branch, counted from the lowest at each wavevector, the first 6 carry 13, 16, 14, 5, 3 and 1%, and the other 66 together 48%.", "These are the 8 modes with the largest shares of the heat on this mesh of 315 wavevectors, each with its number of equivalent wavevectors, its frequency, speed and lifetime, and their joint share: branch 3 at q = (1/5, 0, 0), ×2, 23 cm⁻¹, 4.4 km/s, 17 ps, 3.1%; branch 2 at q = (1/5, 1/7, 1/9), ×8, 29 cm⁻¹, 3.0 km/s, 6.0 ps, 2.2%; branch 2 at q = (1/5, 1/7, 0), ×4, 21 cm⁻¹, 2.4 km/s, 14 ps, 1.8%; branch 3 at q = (0, 1/7, 0), ×2, 31 cm⁻¹, 4.3 km/s, 5.7 ps, 1.6%; branch 3 at q = (0, 0, 1/9), ×2, 29 cm⁻¹, 4.6 km/s, 6.0 ps, 1.6%; branch 2 at q = (1/5, 0, 1/9), ×4, 21 cm⁻¹, 2.7 km/s, 10 ps, 1.5%; branch 2 at q = (0, 1/7, 1/9), ×4, 27 cm⁻¹, 2.8 km/s, 8.0 ps, 1.5%; branch 3 at q = (1/5, 0, 1/9), ×4, 34 cm⁻¹, 4.1 km/s, 4.2 ps, 1.4%. The modes nearest Γ also stand for the longer waves that the mesh misses, so their shares, and those of the lowest frequencies, depend on the mesh. The four-phonon rates are sampled at random, so the lifetime and share of a mode that is scattered mostly that way can be far off.", "It would be 19% higher without four-phonon scattering, 1% higher with one isotope of each element, and 1% lower by relaxation times, which treat every collision as resisting the flow. Tunnelling between modes gives 30% of it, or 0.31 W/(m K), which is left out of the shares of the heat above. Our own correction for the longest sound waves, which phono3py's mesh samples poorly, gives 6% of the conductivity. In grains of 100 nm, whose walls scatter every phonon, it is 0.96 W/(m K), or 94% as much. That includes 0.31 W/(m K) of tunnelling, which was calculated again with the walls' scattering added to the modes' widths. Of the heat in those grains, tunnelling aside, half is carried below 67 cm⁻¹ and nine tenths below 462, and the lowest three branches carry 38%. With tunnelling, the conductivity within such a grain is 0.59 W/(m K) along a, 0.71 along b and 1.57 along c. Tunnelling isn't calculated again for the mean values without four-phonon scattering and with one isotope of each element, but is held at 0.31 W/(m K).", "By the fitted force constants, the lowest optical mode at Γ is 35 cm⁻¹, moving the atoms mostly along c, with 82% of its kinetic energy on Gd and 14% on Cl (12% on Cl1); and the lowest mode of the waves that double the cell, at q = (1/2, 0, 0), is 23 cm⁻¹, moving the atoms mostly along c, with 74% of its kinetic energy on Gd and 23% on Cl (14% on Cl2). Under 40 cm⁻¹ the fit can be off by tens of cm⁻¹, and can hide a weak instability. A mode can be low because its atoms are heavy, so these shares needn't show which atom is held most loosely.", "At 600 K its phonons are strongly damped. Heat then also shifts their frequencies, which is left out, and can change the value by a third or more.", "A separate calculation of its harmonic spectrum, by frozen waves, found no imaginary mode at its own wavevectors."]}, "run_times": {"this_property": ["Drawing of randomly displaced supercells: 3 s on 4 vCPUs (Intel Xeon).", "r²SCAN single point, 62 runs (spin-polarised): from 14 s (72 atoms, 2 k-points) to 2.4 min (120 atoms, 6 k-points) on 16 vCPUs, summing to 46 min.", "PBEsol single point (24 atoms, 18 k-points, spin-polarised): 31 s on 4 vCPUs (AMD EPYC).", "PBEsol single point (24 atoms, 72 k-points, spin-polarised): 26 s on 16 vCPUs (AMD EPYC).", "PBEsol relaxation (24 atoms, 18 k-points, spin-polarised, 6 steps): 12 s on 16 vCPUs (AMD EPYC).", "PBEsol single point with band energies, 3 runs (24 atoms, 72 k-points, spin-polarised): from 23 s (bands at 25 k-points) to 58 s (bands at 76 k-points) on 16 vCPUs, summing to 2.1 min.", "PBEsol DFPT permittivity and Born charges with their ground state (24 atoms, 36 k-points, further k-points of its own for the field's response, spin-polarised): 3.0 min on 16 vCPUs (AMD EPYC).", "phono3py and FourPhonon, phonon Boltzmann transport with three-phonon scattering and randomly sampled four-phonon processes, after a fit of force constants to given forces (24 atoms, 315 three-phonon q-points): 5.4 min on 16 vCPUs (AMD EPYC).", "Together these used 15 vCPU-hours."]}}